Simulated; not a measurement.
{"title": "NH₃(g) → NH₂* + H*, at the two atoms of one dimer (bare In and bare P) on InP(001)-2×4 with mixed dimers", "sort": "dissociative adsorption", "process": "epitaxy on InP from the vapour, or its doping, pretreatment or contamination", "equation": "NH₃(g) → NH₂* + H*", "surface": "InP(001)-2×4 with mixed dimers: one In–P dimer on a whole layer of paired In atoms. It is clean. The site is the two atoms of one dimer (In and P), which are bare. In the equation, * marks a group on the surface.", "molecules": ["ammonia"], "series": [{"series": "dissociative adsorption, as the reaction changes (crystal: InP; face: (001)-2×4 with mixed dimers; cover of the other sites: none; at the two atoms of one dimer (bare In and bare P))", "what_changes": "the reaction", "here": "NH₃(g) → NH₂* + H*"}, {"series": "dissociative adsorption, as the face changes (reaction: NH₃(g) → NH₂* + H*; crystal: InP; cover of the other sites: none)", "what_changes": "the face", "here": "(001)-2×4 with mixed dimers, at the two atoms of one dimer (bare In and bare P)"}], "method": {"slab": "The slab has 7 atomic layers, and was built at the bulk's r²SCAN+rVV10 lattice constants. Its lowest two layers are held, as is the underside's ending of H on three dangling bonds in four. The top's reconstruction and cover were chosen, and weren't tested against others. For this record DFT relaxed all but the 56 held atoms of the slab's 124 (In₅₀P₅₀H₂₄), in a periodic cell of 16.65 by 16.65 Å at 90° (2.77 nm²) that is 25 Å high. Any DFT that went into making the slab beforehand, as for its lattice constants, was done in our DFT code, another plane-wave PAW code.", "dft": "Plane-wave PAW DFT in VASP 6.6.1, with a cutoff of 500 eV, the single k-point (0.25, 0.25), Gaussian smearing of 0.02 eV and a dipole correction. Each gas is one molecule in a box, at the same cutoff. The PAW datasets are VASP's H_GW, In_d, N_GW_new and P_h, whose projectors are applied in real space on slabs. Structures were converged on r²SCAN+rVV10's own forces, to 0.03 eV/Å unless a doubt says otherwise, by our optimiser, in which a learned potential only chooses the next point. Each energy is then a single point from a fresh start, with its total moment held at a whole number. Where a closed shell on a slab had orbitals that polarise easily, or a narrow gap, a start with opposed moments was tried too, and a triplet if that won, if the gap was narrow or, in r²SCAN+rVV10, if one atom had filled and empty levels close together. A molecule with a small gap was tried at other total moments. Other methods began from r²SCAN+rVV10's moments, and on a slab kept an open shell's total. The lowest state is given, and that search can miss a lower one. The values in HSE06-D3(BJ), rev-vdW-DF2 and RPBE are such single points on r²SCAN+rVV10's structures, and not those methods' own minima or saddles. RPBE has no dispersion term, so can put a state that dispersion binds, as it does a large adsorbed molecule, far too high. Short launches in RPBE start each run, seed its spins, and print the charges of r²SCAN+rVV10's orbitals, which they then hold still. Their energies and forces, of which VASP can warn, aren't used.", "search": "Paths were searched with the potential PET-MAD (PET-MAD-S 1.6, learned from r²SCAN without spin), with D3(BJ) added. From 2 choices of reacting atoms it relaxed 97 poses with the bonds half made, tried to climb from 16 of them to saddles, and drove the bonds from 10 other starts, and found 21 paths, repeats included. The choices were of these sorts: NH₂ goes to the In atom and H to the P atom; NH₂ goes to the P atom and H to the In atom. 2 of the lowest paths were then tried in DFT. The record gives one that runs downhill from the gas if there is one, and otherwise the lowest, preferring those without side reactions. Each saddle has a negative curvature in DFT, and was followed down on both sides. A lower path, or another reaction altogether, may exist. Any barrier between the gas and the path's start wasn't searched for in DFT.", "zero_point_terms": "They are harmonic, from the vibrations of 10 atoms at and around the reacting bonds, with all the others held. Each is for r²SCAN+rVV10's own states, and needn't suit a method whose value is between others. DFT's are from central differences of 0.03 Å, which soften the turning of an X–H, so that a free H₂'s or HF's reads up to about 200i cm⁻¹. "}, "known_errors": ["This sort of step missed our check against measurements. Against 3 measured activation energies of hydrides' and HCl's sticking on Si(001) and Ge(001), with zero-point terms added and the lowest of our mechanisms for each, r²SCAN+rVV10 was off by 0.33 eV on average (98% of their mean size), and too low in each. On the same structures the error was 0.26 eV (77%) in HSE06-D3(BJ), 0.21 eV (62%) in rev-vdW-DF2, 0.19 eV (57%) in RPBE. An apparent activation energy of sticking is only a rough measure of the saddle's energy from the gas. These checks, and any counts of repeated searches, are from calculations in our DFT code, another code. On our DFT code's structures for 81 cases, VASP's barriers and energies differed from that code's by a mean 0.016 eV in r²SCAN+rVV10 (1.4% of their mean size), by 0.009 eV or less in HSE06-D3(BJ) and RPBE (under 1%), and by 0.031 eV in rev-vdW-DF2 (3%). In the 38 quickest of 64 cases that were repeated whole, r²SCAN+rVV10's values differed by a median 0.013 eV (1%). But three of those searches ended with another path or site, and had values up to fourfold, or 1.5 eV, apart.", "In 94 random steps of this kind, a second search with two to four times the tries found a path more than 0.1 eV lower, or one with no barrier, in 6, where barriers averaged 1.0 eV. Six slower ones hadn't ended, and neither search can find a mechanism that wasn't among its routes.", "In our DFT code, a finer k-mesh moved barriers and reaction energies by under 0.01 eV on average (under 1%), and by 0.17 eV at most.", "Energies are electronic ones, extrapolated to no smearing, with no zero-point, thermal or entropy terms and no spin–orbit coupling. They hold for this slab and coverage, and the slab's size wasn't varied for this case."], "reacting_bonds": {"site_and_mechanism": "NH₂ goes to the In atom and H to the P atom", "bonds_to_form": ["N125–In2", "H126–P3"], "bonds_to_break": ["N125–H126"]}, "outcome": "One saddle was found on the path.", "values": [{"quantity": "barrier", "definition": "The energy of the saddle less that of the adsorbed complex. The path itself starts 0.05 eV above the latter, and no barrier between those two was calculated.", "eV": {"r²SCAN+rVV10": 1.4, "HSE06-D3(BJ)": 1.46, "rev-vdW-DF2": 1.35, "RPBE": 1.33}, "agreement": "The slab's 3 methods with dispersion span 0.11 eV, or 8% of r²SCAN+rVV10's value.", "zero_point_term_to_add_eV": {"r²SCAN+rVV10": -0.19}}, {"quantity": "saddle's energy from the gas", "definition": "The energy of the saddle less that of the reactants apart. It's negative where the saddle lies below the gas's level.", "eV": {"r²SCAN+rVV10": 0.53, "HSE06-D3(BJ)": 0.62, "rev-vdW-DF2": 0.61, "RPBE": 0.93}, "agreement": "The slab's 3 methods with dispersion agree on the sign, and span 0.09 eV, or 17% of r²SCAN+rVV10's value. RPBE, without dispersion, has the same sign as r²SCAN+rVV10.", "zero_point_term_to_add_eV": {"r²SCAN+rVV10": -0.1}}, {"quantity": "reverse barrier", "definition": "The energy of the saddle less that of the path's end.", "eV": {"r²SCAN+rVV10": 0.64, "HSE06-D3(BJ)": 0.69, "rev-vdW-DF2": 0.62, "RPBE": 0.72}, "agreement": "The slab's 3 methods with dispersion span 0.07 eV, or 11% of r²SCAN+rVV10's value.", "zero_point_term_to_add_eV": {"r²SCAN+rVV10": -0.04}}, {"quantity": "adsorption energy", "definition": "The energy of the adsorbed complex less that of the reactants apart. It's negative where the gas binds, before it reacts. Only places near the reacting sites were searched.", "eV": {"r²SCAN+rVV10": -0.87, "HSE06-D3(BJ)": -0.84, "rev-vdW-DF2": -0.74, "RPBE": -0.4}, "agreement": "The slab's 3 methods with dispersion agree on the sign, and span 0.13 eV, or 15% of r²SCAN+rVV10's value. RPBE, without dispersion, has the same sign as r²SCAN+rVV10.", "zero_point_term_to_add_eV": {"r²SCAN+rVV10": 0.09}}, {"quantity": "reaction energy", "definition": "The energy of the path's end less that of the reactants apart. It's negative where the step releases energy. The product is the minimum in which this path ends, and may not be the lowest.", "eV": {"r²SCAN+rVV10": -0.12, "HSE06-D3(BJ)": -0.08, "rev-vdW-DF2": 0.0, "RPBE": 0.21}, "agreement": "The slab's 3 methods with dispersion span 0.12 eV, or 100% of r²SCAN+rVV10's value. RPBE, without dispersion, has the opposite sign to r²SCAN+rVV10.", "zero_point_term_to_add_eV": {"r²SCAN+rVV10": -0.06}}], "rate_constants": {"about": "log₁₀ of rates in s⁻¹ over one saddle at one site, by harmonic transition-state theory. Each takes its method's energies, and r²SCAN+rVV10's quantum vibrations of the atoms that the zero-point terms cover, with those under 50 cm⁻¹ raised to that. The spread is that of the methods with dispersion. It isn't the whole error, since tunnelling, other paths, anharmonic motion and the other atoms' entropy are left out. None is given where a barrier is too low for the theory, or from a molecule that the method binds by under 3kT. They haven't been checked against measurements, and aren't rates of growth or etching.", "tables": [{"of": "From the gas over the saddle. It's for a free site and an ideal gas at 1 Torr, and holds while adsorbed molecules mostly desorb again. None is given where they would mostly fill the site.", "rates": [{"celsius": 400, "log10_per_second": {"r²SCAN+rVV10": -0.5, "HSE06-D3(BJ)": -1.2, "rev-vdW-DF2": -1.1, "RPBE": -3.5}, "spread_in_decades": 0.7}, {"celsius": 550, "log10_per_second": {"r²SCAN+rVV10": 0.2, "HSE06-D3(BJ)": -0.4, "rev-vdW-DF2": -0.4, "RPBE": -2.3}, "spread_in_decades": 0.6}, {"celsius": 700, "log10_per_second": {"r²SCAN+rVV10": 0.7, "HSE06-D3(BJ)": 0.2, "rev-vdW-DF2": 0.2, "RPBE": -1.4}, "spread_in_decades": 0.5}]}, {"of": "From the adsorbed complex over the saddle. The molecule can desorb instead, so this doesn't rank gases by how readily they react.", "rates": [{"celsius": 400, "log10_per_second": {"r²SCAN+rVV10": 2.7, "HSE06-D3(BJ)": 2.3, "rev-vdW-DF2": 3.1, "RPBE": 3.3}, "spread_in_decades": 0.8}, {"celsius": 550, "log10_per_second": {"r²SCAN+rVV10": 4.4, "HSE06-D3(BJ)": 4.1, "rev-vdW-DF2": 4.7, "RPBE": 4.9}, "spread_in_decades": 0.6}, {"celsius": 700, "log10_per_second": {"r²SCAN+rVV10": 5.6, "HSE06-D3(BJ)": 5.3, "rev-vdW-DF2": 5.8, "RPBE": 6.0}, "spread_in_decades": 0.5}]}, {"of": "Backwards from the path's end over the saddle.", "rates": [{"celsius": 400, "log10_per_second": {"r²SCAN+rVV10": 7.5, "HSE06-D3(BJ)": 7.1, "rev-vdW-DF2": 7.7, "RPBE": 6.9}, "spread_in_decades": 0.6}, {"celsius": 550, "log10_per_second": {"r²SCAN+rVV10": 8.3, "HSE06-D3(BJ)": 8.0, "rev-vdW-DF2": 8.4, "RPBE": 7.8}, "spread_in_decades": 0.4}, {"celsius": 700, "log10_per_second": {"r²SCAN+rVV10": 8.8, "HSE06-D3(BJ)": 8.6, "rev-vdW-DF2": 9.0, "RPBE": 8.5}, "spread_in_decades": 0.4}]}]}, "notes": ["HSE06-D3(BJ)'s exact exchange is on VASP's coarser grid (PRECFOCK = Fast). "], "states": {"about": "All of these are r²SCAN+rVV10's, unless a key names another method. An atom's number is its place in the cell, and a bonded neighbour is any atom within about 1.3 times the sum of the covalent radii, which at a saddle can be a mere contact. Energies count from the surface before the step, with any arriving gas far away. An imaginary wavenumber is from DFT's curvature along a direction that the optimiser's model gave, so its size is roughly a lower limit. Stiff vibrations are the harmonic ones above 1300 cm⁻¹, of the atoms around the reacting bonds alone. A slab's gap and edges are those of the whole thin slab at its k-points, surface states and underside included, so they aren't the material's own. Those points omit Γ, so they can overstate even the slab's gap, and serve only to compare states. Where a molecule has no bound empty level, its LUMO is a state of its box. The dipole is the whole cell's, and is positive where its positive end is on top. Bader's charges are from VASP's smooth valence density, in basins that critic2 found, and in tests lay up to 0.23 e from those of our DFT code (about 6% of Si's, and 10% of H's). ", "in_order": [{"state": "the surface before the step", "is": "a minimum", "bonded_neighbours_Å": {"In2": "P3 2.56, In11 2.82, In10 2.82", "P3": "In14 2.56, In15 2.56, In2 2.56"}, "bader_charges_e": {"In2": 0.44, "P3": -0.8}, "gap_eV": {"r²SCAN+rVV10": 1.37, "HSE06-D3(BJ)": 1.68}, "band_edges_from_the_vacuum_eV": {"r²SCAN+rVV10": {"highest_filled": -4.67, "lowest_empty": -3.3}, "HSE06-D3(BJ)": {"highest_filled": -4.76, "lowest_empty": -3.08}}, "dipole_e_Å": 0.24}, {"state": "the arriving gas", "is": "a molecule of NH₃", "lengths_Å": {"N125–H126": 1.01}, "stiff_vibrations_per_cm": [1666, 1666, 3452, 3574, 3576], "bonded_neighbours_Å": {"N125": "H127 1.01, H128 1.01, H126 1.01", "H126": "N125 1.01"}, "bader_charges_e": {"N125": -1.25, "H126": 0.42}, "homo_lumo_gap_eV": {"r²SCAN+rVV10": 6.2, "HSE06-D3(BJ)": 6.75}}, {"state": "the adsorbed complex", "is": "a minimum off the path, the lowest that was found with the gas whole, which may lie at another site", "energy_eV": -0.87, "lengths_Å": {"N125–H126": 1.02, "N125–In12": 2.39, "H126–In12": 2.8}, "stiff_vibrations_per_cm": [1630, 1637, 3417, 3533, 3559], "bonded_neighbours_Å": {"In12": "N125 2.39, P32 2.58, P28 2.58, In11 2.86", "N125": "H127 1.02, H128 1.02, H126 1.02, In12 2.39", "H126": "N125 1.02"}, "bader_charges_e": {"In12": 0.69, "N125": -1.26, "H126": 0.46, "sum over the atoms from the gas": 0.1}, "gap_eV": {"r²SCAN+rVV10": 1.36, "HSE06-D3(BJ)": 1.68}, "dipole_e_Å": 0.61, "other_bonds_since_the_reactants": "In12–N125 formed"}, {"state": "the path's start", "is": "a minimum", "energy_eV": -0.83, "lengths_Å": {"N125–In2": 2.4, "H126–P3": 3.33, "N125–H126": 1.02}}, {"state": "the saddle", "is": "a saddle", "energy_eV": 0.53, "lengths_Å": {"N125–In2": 2.17, "H126–P3": 1.56, "N125–H126": 1.64}, "angles_deg": {"H126–N125–In2": 81, "N125–H126–P3": 137}, "imaginary_wavenumber_per_cm": 827, "stiff_vibrations_per_cm": [1377, 1525, 3463, 3546], "bonded_neighbours_Å": {"In2": "N125 2.17, P3 2.67, In11 2.81, In10 2.81", "P3": "H126 1.56, In15 2.56, In14 2.56, In2 2.67", "N125": "H128 1.02, H127 1.02, In2 2.17", "H126": "P3 1.56"}, "bader_charges_e": {"In2": 0.65, "P3": -0.71, "N125": -1.33, "H126": 0.12, "sum over the atoms from the gas": -0.36}, "gap_eV": {"r²SCAN+rVV10": 1.36, "HSE06-D3(BJ)": 1.7}, "dipole_e_Å": 0.46}, {"state": "the path's end", "is": "a minimum", "energy_eV": -0.12, "lengths_Å": {"N125–In2": 2.08, "H126–P3": 1.42, "N125–H126": 3.69}, "stiff_vibrations_per_cm": [1537, 2399, 3461, 3535], "bonded_neighbours_Å": {"In2": "N125 2.08, P3 2.74, In11 2.83, In10 2.84", "P3": "H126 1.42, In15 2.59, In14 2.60, In2 2.74", "N125": "H128 1.02, H127 1.02, In2 2.08", "H126": "P3 1.42"}, "bader_charges_e": {"In2": 0.74, "P3": -0.17, "N125": -1.29, "H126": -0.43, "sum over the atoms from the gas": -0.95}, "gap_eV": {"r²SCAN+rVV10": 1.34, "HSE06-D3(BJ)": 1.67}, "dipole_e_Å": 0.16}]}, "structures": {"about": "Positions in Å of the reacting groups and the atoms that hold them, with the vacuum along +z. The slab is periodic in its plane, so two bonded atoms may be printed a cell apart. The minima and saddles are r²SCAN+rVV10's.", "the path's start": "In2 8.39 7.36 15.68; P3 8.39 9.95 15.85; In10 6.08 6.28 14.45; In11 10.70 6.32 14.44; In14 6.48 10.33 14.18; In15 10.29 10.31 14.17; N125 8.40 7.00 18.05; H126 8.40 7.92 18.49; H127 9.23 6.50 18.36; H128 7.58 6.49 18.37", "the saddle": "In2 8.39 7.19 15.87; P3 8.39 9.83 15.57; In10 6.13 6.27 14.47; In11 10.66 6.30 14.46; In14 6.30 10.35 14.17; In15 10.47 10.33 14.16; N125 8.40 7.96 17.89; H126 8.39 9.38 17.07; H127 9.22 7.75 18.46; H128 7.59 7.75 18.47", "the path's end": "In2 8.40 7.03 16.10; P3 8.39 9.71 15.53; In10 6.18 6.28 14.49; In11 10.61 6.31 14.48; In14 6.29 10.34 14.13; In15 10.48 10.32 14.12; N125 8.40 7.08 18.18; H126 8.41 10.47 16.72; H127 9.21 6.59 18.55; H128 7.59 6.58 18.55"}, "run_times": ["relaxations with the learned potential PET-MAD and D3(BJ) (124 atoms): 44 s on 8 vCPUs (AMD EPYC).", "search for the step's paths with the learned potential PET-MAD and D3(BJ) (128 atoms): 3,632 s on 16 vCPUs (AMD EPYC).", "r²SCAN+rVV10 relaxation in VASP, with the learned potential PET-MAD choosing the steps, 4 runs (124 to 128 atoms): 1,220 to 3,146 s each on 32 vCPUs (AMD EPYC, Intel Xeon).", "r²SCAN+rVV10 single point in VASP, after a rough start in RPBE, 7 runs (124 to 128 atoms): 1,210 to 2,036 s each on 32 vCPUs (AMD EPYC, Intel Xeon).", "r²SCAN+rVV10 relaxation of a molecule in VASP, with the learned potential PET-MAD choosing the steps (4 atoms): 162 s on 8 vCPUs (AMD EPYC).", "r²SCAN+rVV10 single point of a molecule in VASP, after a rough start in RPBE (4 atoms): 117 s on 8 vCPUs (AMD EPYC).", "r²SCAN+rVV10 search for saddles and their ends in VASP, with the learned potential PET-MAD choosing the steps (128 atoms): 13,485 s on 32 vCPUs (Intel Xeon).", "rev-vdW-DF2 single point of a molecule in VASP, after a rough start in RPBE (4 atoms): 45 s on 8 vCPUs (AMD EPYC).", "RPBE single point of a molecule in VASP, after a rough start in RPBE (4 atoms): 24 s on 8 vCPUs (AMD EPYC).", "HSE06-D3(BJ) single point of a molecule in VASP, after a rough start in RPBE (4 atoms): 23 s on 8 vCPUs (AMD EPYC).", "rev-vdW-DF2 single point in VASP, after a rough start in RPBE, 4 runs (124 to 128 atoms): 481 to 2,160 s each on 32 vCPUs (AMD EPYC, Intel Xeon).", "RPBE single point in VASP, after a rough start in RPBE, 4 runs (124 to 128 atoms): 344 to 601 s each on 32 vCPUs (AMD EPYC).", "HSE06-D3(BJ) single point in VASP, after a rough start in RPBE, 4 runs (124 to 128 atoms): 5,735 to 15,000 s each on 32 vCPUs (AMD EPYC, Intel Xeon).", "r²SCAN+rVV10 force constants by finite differences in VASP, 4 runs (124 to 128 atoms): 13,659 to 24,014 s each on 32 vCPUs (AMD EPYC, Intel Xeon).", "r²SCAN+rVV10 force constants by finite differences in VASP (4 atoms): 715 s on 8 vCPUs (AMD EPYC)."]}